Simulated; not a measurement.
{"formula": "YbPdTl", "space_group": "P-62m", "property": "orbital make-up of the electronic states", "method": {"name": "r²SCAN, with Löwdin's projections of the states", "program": "our DFT code", "known_error": "In our tests on 61 crystals, our DFT code and VASP agreed within 0.05 eV on a centre and 1 point on a share nine times in ten, but another choice of orbitals often changes a share by 10 to 60% of itself, and typically moves a centre by 0.1 eV, or by 0.3 for an early metal's d and 0.7 for a metal's p."}, "notes": ["Our DFT code projects the states on free atoms' orbitals, made orthogonal by Löwdin's method, and our own script averages over energy, so counts and shares are approximate.", "A shell's centre is the mean energy of the middle 80% of its filled states, over all its element's atoms, and its marks are the means around their 10% and 90% points. Its count includes its share of the bonds, so a formally empty shell has one too.", "Energies are from the Fermi level, and states are counted down to −12 eV, or −17 for Yb 5d, Tl 6s and Tl 6p. A shell may have gaps between its marks, so its centre is a mean and needn't be a level. Weight in a distant band can pull a mark far out, and the centre too.", "Densities of states are of both spins, and are converged to about 5%, except beside narrow peaks and in dips. Those at the Fermi level are averaged over about 0.1 eV, so beside a steep edge they take in its tail.", "The rest of the states lies in shells that aren't named, such as most elements' outer s, or in no orbital, as between the atoms. Most metals' empty p shells aren't projected on, so their neighbours' counts and shares take in part of that weight.", "The d shell of Yb is wide enough to take in part of the neighbours' states, so its weight in the filled states and at the Fermi level can be too high.", "These states are calculated without spin–orbit coupling, which would split Tl 6p and Yb 4f.", "The remaining notes are on the crystal's structure and ground state.", "r²SCAN binds trivalent Yb too weakly, by about 0.6 eV for each Yb atom beyond its usual error, and divalent YbCl₂ by 0.4, in our tests against measurement. It also puts Yb's filled 4f levels too high, which narrows the gap of a compound of divalent Yb or closes it."], "caution": "The crystal's structure or ground state is in some doubt; see the notes after the results.", "values": {"filled_shells": {"Yb 5d": {"electrons_per_atom": 1.7, "centre_eV": -3.31, "lower_mark_eV": -7.9, "upper_mark_eV": -0.5}, "Yb 4f": {"electrons_per_atom": 13.7, "centre_eV": -0.34, "lower_mark_eV": -0.4, "upper_mark_eV": -0.3}, "Pd 4d": {"electrons_per_atom": 9.3, "centre_eV": -3.1, "lower_mark_eV": -3.8, "upper_mark_eV": -2.2}, "Tl 6s": {"electrons_per_atom": 1.2, "centre_eV": -6.99, "lower_mark_eV": -8.5, "upper_mark_eV": -2.3}, "Tl 6p": {"electrons_per_atom": 2.0, "centre_eV": -2.41, "lower_mark_eV": -5.2, "upper_mark_eV": -0.4}}, "states_at_the_fermi_level_per_eV_per_atom": 0.82, "mean_states_per_eV_per_atom_in_ranges_from_the_fermi_level": {"−1.5 to 0 eV": 3.42, "−0.3 to 0 eV": 3.14, "0 to 0.3 eV": 0.65, "0 to 1.5 eV": 0.5}, "shares_at_the_fermi_level_percent": {"Yb 4f": 40, "Tl 6p": 27, "Yb 5d": 18, "Pd 4d": 8, "Tl 6s": 2, "the rest": 5}, "states_at_the_fermi_level_per_eV_per_atom_of_its_element": {"Yb 5d": 0.45, "Yb 4f": 0.99, "Pd 4d": 0.19, "Tl 6s": 0.037, "Tl 6p": 0.67}}, "structure": {"cell": {"a": 7.75, "c": 3.866}, "sites": [["Yb", "3f", 0.4004, 0, 0], ["Pd", "1a", 0, 0, 0], ["Pd", "2d", "1/3", "2/3", 0.5], ["Tl", "3g", 0.7325, 0, 0.5]], "relaxed_in": "r²SCAN", "starting_structure": "a measured one from the Crystallography Open Database"}, "ground_state": {"method": "r²SCAN", "program": "our DFT code", "energy_above_hull_meV_per_atom": 0, "magnetic_order": "none"}, "notes_on_the_results": {"notes": ["Within 1.5 eV of the Fermi level the density of states, per eV and atom and averaged over about 0.1 eV, is highest (21.09) at −0.35 eV. It stays above half of that from −0.42 to −0.23 eV. Within 1.5 eV of the Fermi level it is lowest (0.22) at the upper end of that range.", "The remaining notes are on the crystal's structure and ground state.", "Learned potentials relaxed some other structures of this formula and put them higher, and DFT didn't calculate them, so one may still be lower.", "Spin–orbit coupling takes the ground state's density of states at the Fermi level from 0.82 to 1.55 per eV per atom. So large a change may come from a sharp peak, and is then unreliable."]}, "run_times": {"this_property": ["Our DFT code, r²SCAN single point with density of states (9 atoms, 324 k-points, 1,700-point k-mesh for the density of states): 37 s on 16 vCPUs (AMD EPYC)."]}}